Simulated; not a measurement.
{"formula": "PtCu3Zn", "space_group": "C2/m", "property": "relaxed structure and formation energy", "method": {"name": "r²SCAN", "program": "our DFT code", "known_error": "On alloys and other crystals with few anions or none in our tests, it missed measured formation enthalpies by 0.05 eV per atom and volumes by 1.5% on average. Its competing phases and elements may have used any of our builds. Put on one zero, their energies agreed within 0.13 meV per atom in nine of ten, but about one magnetic run in fifty ended in another state."}, "notes": ["A learned potential took the relaxation's first steps, and DFT finished it. No distortion of lower symmetry was looked for, except any that an order of spins or orbitals brings, so the crystal may be unstable against one.", "The values with spin–orbit coupling rest on a further run, with no atom moved. All the others leave it out. In our tests on six compounds, our DFT code and VASP differed by 0.01 eV per atom on average in the coupling's effect on the formation energy.", "The hull is built from a list of measured and predicted phases of these elements, in the same method. Most of those were relaxed by a learned potential and then loosely by DFT, which in a few left the potential's cell as it was.", "In our tests the cohesive energies of 22 transition metals missed by 0.4 eV per atom on average, and a compound carries its elements' errors in proportion.", "The states at the Fermi level are averaged over about 0.1 eV.", "A label such as Cu1 counts that element's sites, in the structure's order.", "The formation energy is relative to fcc Pt, fcc Cu and hcp Zn.", "Our list of phases has no other structure of this formula, so none was compared."], "structure": {"cell": {"a": 8.198, "b": 3.723, "c": 8.318, "beta": 90.33}, "sites": [["Pt", "4i", 0.2462, 0, 0.2506], ["Cu", "4i", 0.0539, 0, 0.6415], ["Cu", "4i", 0.1465, 0, 0.9484], ["Cu", "4i", 0.353, 0, 0.5463], ["Zn", "4i", 0.451, 0, 0.8467]], "relaxed_in": "r²SCAN", "before_relaxation": {"source": "a calculated one from the Alexandria database", "space_group": "C2/m", "cell": {"a": 8.317, "b": 3.758, "c": 8.44, "beta": 90.4}, "sites": [["Pt", "4i", 0.2466, 0, 0.2506], ["Cu", "4i", 0.0532, 0, 0.6422], ["Cu", "4i", 0.147, 0, 0.9486], ["Cu", "4i", 0.3525, 0, 0.5461], ["Zn", "4i", 0.451, 0, 0.8465]]}}, "values": {"formation_energy_eV_per_atom": -0.205, "energy_above_hull_meV_per_atom": 61, "cohesive_energy_eV_per_atom": 3.97, "band_gap_eV": 0.0, "states_at_fermi_level_per_eV_per_atom": 0.31, "unenhanced_sommerfeld_coefficient_mJ_per_K2_per_mol_of_atoms": 0.73, "density_g_per_cm3": 11.8, "volume_Å3_per_atom": 12.69, "magnetic_order": "none", "formation_energy_with_spin_orbit_eV_per_atom": -0.194, "band_gap_with_spin_orbit_eV": 0.0, "states_at_fermi_level_with_spin_orbit_per_eV_per_atom": 0.32, "dimensions_of_bonding": 3, "is_polar": false, "nearest_neighbours_Å": {"Cu–Cu": 2.51, "Pt–Zn": 2.59}, "neighbours": {"Pt": "3 Zn (2 at 2.59 and 1 at 2.62 Å) and 9 Cu at 2.61 to 2.64 Å [cuboctahedron]", "Cu1": "7 Cu at 2.51 to 2.66 Å, 3 Pt (1 at 2.62 and 2 at 2.63 Å) and 2 Zn at 2.67 Å [cuboctahedron]", "Cu2": "4 Cu (1 at 2.56 and 3 at 2.66 Å), 5 Zn (2 at 2.59, 1 at 2.64 and 2 at 2.65 Å) and 3 Pt at 2.64 Å [cuboctahedron]", "Cu3": "8 Cu at 2.53 to 2.63 Å, 3 Pt (1 at 2.61 and 2 at 2.64 Å) and 1 Zn at 2.62 Å [cuboctahedron]", "Zn": "3 Pt (2 at 2.59 and 1 at 2.62 Å), 8 Cu at 2.59 to 2.67 Å and 1 Zn at 2.67 Å [cuboctahedron]"}, "shortest_distances_of_other_pairs_Å": {"Pt–Pt": 3.72}, "lowest_mixture_of_other_formulas": [{"formula": "PtCu2Zn", "space_group": "P4/mmm", "share_of_atoms": 0.8, "formation_energy_eV_per_atom": -0.333, "structure_is_by_analogy": true}, {"formula": "Cu", "share_of_atoms": 0.2}], "energy_above_that_mixture_meV_per_atom": 61}, "notes_on_the_results": {"notes": ["No lower state came from starting with parallel spins."]}, "run_times": {"relaxation_and_ground_state": ["The learned potential PET-MAD, first guess at the structure, which DFT may not use (10 atoms): 11 s on 4 vCPUs (Intel Xeon).", "Our DFT code, r²SCAN single point, 2 runs (10 atoms): 14 s (80 k-points, spin-polarised) and 16 s (288 k-points, light settings) on 4 vCPUs.", "Our DFT code, r²SCAN single point, 3 runs (10 atoms): from 10 s to 18 s (both of those: 288 k-points, spin-polarised, light settings) on 16 vCPUs, summing to 38 s.", "Our DFT code, r²SCAN relaxation, 2 runs (10 atoms): 20 s (648 k-points, 5 steps) and 22 s (320 k-points, 6 steps) on 16 vCPUs.", "Our DFT code, r²SCAN single point with band energies (10 atoms, 384 k-points, bands at 414 k-points): 21 s on 16 vCPUs (AMD EPYC).", "Our DFT code, r²SCAN single point with density of states (10 atoms, 192 k-points, 1,536-point k-mesh for the density of states): 28 s on 16 vCPUs (Intel Xeon).", "Our DFT code, r²SCAN+SOC single point with density of states (10 atoms, 192 k-points, 1,536-point k-mesh for the density of states): 53 s on 16 vCPUs (AMD EPYC).", "Together these used 51 vCPU-minutes."]}}